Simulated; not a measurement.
{"formula": "AgCrGeSe3", "space_group": "Cmcm", "property": "magnetic ground state among collinear orders", "method": {"name": "r²SCAN", "program": "dft", "known_error": "On insulators without a U in our tests, it told rightly whether a magnet has a net moment or is an antiferromagnet in 124 of 135, missed measured ordered moments by 0.4 μB on average, and gave an order to 9 of 22 that really have none. Its competing phases and elements may have used any of our builds. Put on one zero, their energies agreed within 0.13 meV per atom in nine of ten, but about one magnetic run in fifty ended in another state."}, "notes": ["The moments are spins alone, and a site's is that within a sphere whose radius is about 0.4 of its atom's shortest bond.", "A label such as Se2 counts that element's sites, in the structure's order."], "caution": "Some of these results are doubtful; see the notes after them.", "values": {"magnetic_order": "antiferromagnetic", "kind_of_order_is_decided_in_this_method": true, "net_moment_μB_per_formula_unit": 0.0, "site_moments_μB": {"Cr": [2.89, -2.89], "Se2": [0.07, -0.07]}, "list_of_orders": [{"order": "the ground state's order (spins opposed in none of the Cr–Cr pairs at 3.69 Å, all at 5.08 Å and none at 7.27 Å)", "energy_meV_per_magnetic_atom": -8.5}, {"order": "spins opposed in none of the Cr–Cr pairs at 3.69 Å, all at 5.08 Å and all at 7.27 Å", "energy_meV_per_magnetic_atom": -7.9}, {"order": "spins opposed in none of the Cr–Cr pairs at 3.69 Å, half at 5.08 Å and all at 7.27 Å", "energy_meV_per_magnetic_atom": -5.2}, {"order": "spins opposed in none of the Cr–Cr pairs at 3.69 Å, none at 5.08 Å and all at 7.27 Å", "energy_meV_per_magnetic_atom": -2.4}, {"order": "parallel spins", "energy_meV_per_magnetic_atom": 0}]}, "structure": {"cell": {"a": 3.688, "b": 14.066, "c": 10.163}, "sites": [["Ag", "4c", 0, 0.3165, 0.25], ["Cr", "4a", 0, 0, 0], ["Ge", "4c", 0, 0.666, 0.25], ["Se", "4c", 0, 0.0408, 0.25], ["Se", "8f", 0, 0.3772, 0.0157]], "relaxed_in": "r²SCAN", "starting_structure": "a calculated one from the Open Quantum Materials Database"}, "ground_state": {"method": "r²SCAN", "program": "dft", "energy_above_hull_meV_per_atom": 75}, "notes_on_the_results": {"notes": ["By their coarse meshes of k-points, the list's energies can be several meV off.", "Spins are parallel out to 3.69 Å, and opposed in all of the Cr–Cr pairs at 5.08 Å and in all at 6.28 Å. The spins form alternating (001) layers, 5.1 Å apart. The pairs that Se bridges at over 140° are Cr–Se–Cr at 5.08 Å (155°), all opposed.", "This is the lowest state found from 11 collinear starts. The list's distances and energies, per Cr, are from rougher runs with fewer k-points, on the structure relaxed from parallel spins. With the full k-points, and relaxed only where that promised a gain, this state lies 8.4 meV per Cr below parallel spins. Relaxing this order promised next to no gain, so its structure is the one to which the parallel start relaxed. The list leaves out further states, from −2.4 up.", "Without a U, the gap in r²SCAN of a compound with moments on an open d shell can be several times too narrow."]}}